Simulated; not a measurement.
{"formula": "PdCl2", "space_group": "R-3", "property": "Bader charges", "method": {"name": "r²SCAN+rVV10, with Bader's analysis of the density", "program": "our DFT code", "known_error": "In our tests on over 100 crystals, our DFT code's and VASP's mean charges of an element differed by 0.01 e in the median, and by about 0.3 e at most, in perchlorates, where our DFT code's match a calculation with all the electrons."}, "notes": ["A Bader charge is not an oxidation state: in a salt it's usually smaller, and in an alloy it also counts how the atoms share the space.", "Our own script averages the atoms' charges, and gives any maximum of the density on a bond between two like atoms of a non-metal or metalloid to those atoms.", "The remaining notes are on the crystal's structure and ground state.", "Another structure of this formula may hold other molecules, as an isomer does, and then isn't a form of the same compound."], "caution": "The crystal's structure or ground state is in some doubt; see the notes after the results.", "values": {"mean_charges_e": {"Pd": 0.68, "Cl": -0.34}, "mean_basin_volumes_Å3": {"Pd": 16.5, "Cl": 25.9}}, "structure": {"cell": {"a": 12.916, "c": 8.536}, "sites": [["Pd", "18f", 0.0582, 0.1669, 0.3392], ["Cl", "18f", 0.0507, 0.7768, 0.5017], ["Cl", "18f", 0.0586, 0.1677, 0.8169]], "relaxed_in": "r²SCAN+rVV10", "starting_structure": "a calculated one from the Materials Project"}, "ground_state": {"method": "r²SCAN+rVV10", "program": "our DFT code", "energy_above_hull_meV_per_atom": 5, "magnetic_order": "none"}, "notes_on_the_results": {"notes": ["The remaining notes are on the crystal's structure and ground state.", "The crystal lies 5 meV per atom above another structure of this formula, one from the Materials Project in space group P2_1/c.", "In our tests on crystals of molecules, so narrow a gap in r²SCAN+rVV10 was typically 25 to 40% narrower than HSE06's."]}, "run_times": {"this_property": ["Our DFT code, r²SCAN+rVV10 single point with Bader charges (18 atoms, 5×5×5 k-mesh): 17 s on 16 vCPUs (Intel Xeon)."]}}